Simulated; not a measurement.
{"formula": "C6H8N2O2", "space_group": "P2_1/c", "property": "band gap under pressure", "method": {"name": "r²SCAN+rVV10, from cells of slightly less and more volume with the shape and atoms relaxed, at 0 K", "program": "dft", "known_error": "In our tests of r²SCAN on nine mostly stiff crystals without moments, the gap's dE/d ln V was on average 1.0 eV from the measured one and its dE/dP 7 meV per GPa, though a soft crystal's error per GPa can be many times that."}, "notes": ["Its molecules, chains or layers are only weakly bound to one another, so the modulus, and any slope per GPa, is rough.", "The remaining notes are on the crystal's structure and ground state.", "In a crystal of molecules, the gap in r²SCAN+rVV10 was typically 35 to 45% narrower than by G₀W₀ in our tests."], "caution": "The crystal's structure or ground state is in some doubt; see the notes after the results.", "structure": {"cell": {"a": 3.888, "b": 8.848, "c": 8.866, "beta": 101.55}, "sites": [["C", "4e", 0.0715, 0.1523, 0.0071], ["C", "4e", 0.1512, 0.1845, 0.521], ["C", "4e", 0.1836, 0.5924, 0.607], ["H", "4e", 0.0151, 0.6234, 0.0725], ["H", "4e", 0.1099, 0.142, 0.6319], ["H", "4e", 0.3402, 0.6637, 0.694], ["H", "4e", 0.4258, 0.1627, 0.5173], ["O", "4e", 0.4962, 0.6099, 0.2777], ["N", "4e", 0.2592, 0.0575, 0.1154]], "relaxed_in": "r²SCAN+rVV10", "starting_structure": "a measured one from the Crystallography Open Database"}, "values": {"gap_slope_with_pressure_meV_per_GPa": -79.3, "gap_slope_with_log_volume_eV": 1.23, "least_direct_gap_slope_with_log_volume_eV": 1.01, "hydrostatic_bulk_modulus_GPa": 15.5}, "ground_state": {"method": "r²SCAN+rVV10", "program": "dft", "energy_above_hull_meV_per_atom": 370, "band_gap_eV": 2.35, "magnetic_order": "none"}, "notes_on_the_results": {"notes": ["With 2% less and more volume (steps of 0.02 in ln V), and the shape and atoms relaxed, the pressure changes by +0.34 and −0.28 GPa, which is a bulk modulus of 15.5 GPa. Each 1% of volume changes a by 0.56%, b by 0.20% and c by 0.31%, and the angles too.", "The r²SCAN+rVV10 gap changes by −25 meV when squeezed and by +24 meV when stretched, so dE/d ln V is 1.23 eV and dE/dP is −79.3 meV per GPa.", "The least direct gap changes by −21 meV when squeezed and by +19 meV when stretched, so its dE/d ln V is 1.01 eV and its dE/dP is −65.2 meV per GPa.", "The remaining notes are on the crystal's structure and ground state.", "Another structure of this formula, a measured one (COD 7052009) in space group P-1, made of separate C₆H₈O₂N₂ molecules whose atoms are bonded differently, lies 255 meV per atom below the crystal."]}, "run_times": {"this_property": ["r²SCAN+rVV10 relaxation in a fixed cell, 7 runs (36 atoms, 144 k-points): from 10 s (2 steps) to 31 s (8 steps) on 16 vCPUs, summing to 2.3 min.", "r²SCAN+rVV10 single point with band energies, 3 runs (36 atoms, 45 k-points, bands at 65 k-points): 6 to 13 s each on 16 vCPUs (AMD EPYC), summing to 28 s.", "Together these used 44 vCPU-minutes."]}}